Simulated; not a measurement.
{"formula": "ErAu", "space_group": "Pm-3m", "property": "relaxed structure and ground state", "method": {"name": "HSEsol", "program": "our DFT code", "in_general": "The crystal is relaxed with density functional theory in our DFT code, a plane-wave PAW code, using HSEsol, a hybrid of PBEsol with a quarter of exact exchange at short range, with spin. DFT starts from a learned potential's guess (PET-MAD or PET-OMat) where that lies near the starting structure, and from the starting structure too where the guess goes far. A few collinear magnetic orders are tried wherever a moment survives, and the relaxation keeps the starting symmetry unless such an order lowers it. All this is at 0 K, for perfectly ordered crystals, without zero-point energy, spin–orbit coupling, a Hubbard U or long-range dispersion forces. Here r²SCAN relaxes each crystal first and searches its magnetic orders. HSEsol then relaxes it again on a coarser k-mesh, and its energy is corrected to the usual mesh by the change that r²SCAN shows between the two. In HSE06, where we tested it, that leaves an error of about 2 meV per atom in an insulator, and up to 20 in a metal. Where both functionals give a crystal no moments and a gap of over 0.15 eV, and r²SCAN shows that the coarser mesh displaces its structure, that is corrected in the same way.", "caveats": ["Holding 4f in the core can leave false steps in formation energy against La and Lu, which keep it in the valence. We haven't measured them in HSEsol. A frozen 4f shell overstates the lanthanides' contraction. In our r²SCAN tests against measured cells, insulators' volumes were typically 2% too large with Pr or Nd and 1 to 2% too small with Dy to Tm, against 0.5% too large with Y, La or Lu.", "HSEsol keeps HSE06's screening length, which HSE06's authors chose partly by its agreement with 13 solids' measured band gaps.", "Our PAW files hold the 4f electrons of Er in the core, as those of a trivalent ion, so its 4f moments and levels are left out unless a method treats that shell by name."]}, "notes": ["Er is calculated as trivalent, with its 4f electrons held in the core, so their moment and levels are left out. Its PAW file is pslibrary's, regenerated by Quantum ESPRESSO 7.5's atomic code with an added f projector that was set by agreement with VASP.", "Holding 4f in the core can leave false steps in formation energy against La and Lu, which keep it in the valence. We haven't measured them in HSEsol. A frozen 4f shell overstates the lanthanides' contraction. In our r²SCAN tests against measured cells, insulators' volumes were typically 2% too large with Pr or Nd and 1 to 2% too small with Dy to Tm, against 0.5% too large with Y, La or Lu.", "HSEsol began from r²SCAN's result, and ran on a coarser k-mesh. Its energy is corrected to the usual mesh by the change that r²SCAN shows between the two, which in a metal leaves it uncertain by 5 to 20 meV per atom."], "structure": {"cell": {"a": 3.515}, "sites": [["Er", "1a", 0, 0, 0], ["Au", "1b", 0.5, 0.5, 0.5]], "relaxed_in": "HSEsol", "starting_structure": "a measured one from the Crystallography Open Database", "before_relaxation": {"space_group": "Pm-3m", "cell": {"a": 3.535}, "sites": [["Er", "1a", 0, 0, 0], ["Au", "1b", 0.5, 0.5, 0.5]]}}, "values": {"volume_Å3_per_atom": 21.71, "density_g_per_cm3": 13.93, "band_gap_eV": 0.0, "magnetic_order_without_4f_moments": "none"}, "measured": ["Measured at an unlisted temperature: a = 3.535 Å (McMasters et al., Journal of the Less Common Metals, 1971; COD 1510124). The relaxed volume is 1.7% smaller."], "notes_on_the_results": {"notes": ["Relaxed ErAu: space group Pm-3m, 2 atoms in the primitive cell, 21.71 Å³ per atom, 13.93 g/cm³", "Neighbours: Er has 8 Au at 3.04 Å and 6 Er at 3.51 Å. Au has 8 Er at 3.04 Å and 6 Au at 3.51 Å.", "Formation energy: −0.925 eV per atom, from hcp Er (space group P6_3/mmc) and fcc Au (space group Fm-3m).", "Magnetism: no moments. Er's 4f moment is left out, since its 4f electrons are held in the core. No lower state with moments came from a search in r²SCAN.", "r²SCAN had relaxed the crystal to 22.10 Å³ per atom.", "Band gap (HSEsol): none, so it is a metal."]}, "run_times": {"this_calculation": ["Our DFT code, r²SCAN single point, 6 runs (2 atoms): from 2 s (256 k-points, spin-polarised) to 5 s (5,324 k-points) on 4 vCPUs (AMD EPYC), summing to 19 s.", "Our DFT code, r²SCAN relaxation, 2 runs (2 atoms): 12 s (2,048 k-points, 6 steps) and 13 s (4,394 k-points, 4 steps) on 4 vCPUs (AMD EPYC).", "Our DFT code, HSEsol relaxation (2 atoms, 11×11×11 k-mesh, 4 steps): 3.5 min on 16 vCPUs (AMD EPYC).", "Together these used 59 vCPU-minutes."]}}